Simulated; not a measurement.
{"subject": "Diffusion of one Mg adatom at an A step (with a square microfacet) of Ni(111)", "series": ["Adatoms at an A step (with a square microfacet) of Ni(111), in which the adatom changes", "Mg adatoms at an A step (with a square microfacet) of metals' close-packed faces, in which the substrate's metal changes"], "substrate": "The cell has Ni₈₀ and one adatom, in 10.05 × 10.36 Å at 90°, and is 24.1 Å high. It was cut from the fcc crystal (a = 3.554 Å in RPBE), with close-packed rows along x, and its lowest 40 atoms are held. The slab is the vicinal (3 2 2) face, whose straight steps have no kinks and lie only four or five rows apart. In RPBE the slab's moments of over 0.3 μB are all parallel. The clean slab was relaxed in each semilocal method, also from one random shake, which found nothing lower by over 0.02 eV. No other reconstruction was tried, whatever the real face does.", "method": {"RPBE": "Plane-wave PAW in the DFT code, with a cutoff of 420 eV (the middle of a smooth one), 3 × 3 k-points centred on Γ, Gaussian smearing of 0.15 eV extrapolated to zero, and a dipole correction. Spin is collinear, with a free moment. Each site and saddle is converged to 0.03 eV/Å on DFT's own forces, and each saddle's DFT curvature along its path is negative or nearly zero, unless a doubt says otherwise. Forces had an SCF tolerance of 1e-6 eV an atom, which is looser than the default. Each energy had the default, and the program's search for lower electronic states. In a magnetic slab that search keeps the order of the slab's moments.", "r²SCAN+rVV10": "Converged in the same way at its own lattice constant (-2.5%), with a cutoff of 510 eV. Its points began at RPBE's, and it had no search of its own for other sites or paths.", "search": "The learned potential PET-OMat-S v1.0.0, corrected to this case's 38 RPBE points, proposed the structures. From 18 unlike places it found 4 sites and traced 4 paths between sites, and 1 exchange with one surface atom, of which DFT followed the lowest if it came within about 0.6 eV of the hops. Every energy here is DFT's, but which sites a saddle joins, and the stability of each point in other directions, rest on that corrected potential.", "left_out": "The energies have no zero-point or thermal part, and no spin–orbit coupling. The cell is neutral, and the surface has no defects but those named."}, "known_errors": ["Against 5 measured barriers along steps, r²SCAN+rVV10's median error is 35% (0.27 eV), and against 10 measured Ehrlich–Schwoebel barriers it is 0.15 eV (120% of their mean size), with 0.68 eV the worst. PBEsol's are 39% and 136%, and RPBE's 30% and 98%. Always guessing the median measured value would err by 18% and 0.05 eV (44%), so both miss our marks. It was noticed afterwards that one measured descent probably counts from a trap at the step's brink. Counted so, r²SCAN+rVV10's median error falls to 0.10 eV (85%), which still misses. Real steps have kinks, at which descent can be easier. On flat faces, mostly of metals, r²SCAN+rVV10's barriers have a median error of 26% against 87 measurements, which misses our mark of 20%.", "Against 26 measured adsorption energies of metal atoms, nearly all on metals, r²SCAN+rVV10's median error is 26% (0.53 eV; always guessing the measured median gives 15%), and it binds too strongly in 21. That misses our mark of 10%.", "A harder search from other starts, begun on another potential, was made for 7 random cases of this sort (1 slower one had not ended, and may do worse). It changed none of 27 barriers by over 0.03 eV, and 1 more had a value in only one of the searches. Rearranged structures are only met by chance, and it met one over 0.1 eV below the usual search's lowest in none of those cases.", "In 4 random cases at steps, one more layer with a finer k-mesh and more vacuum changed barriers by a mean of 0.02 eV (4% of their mean size) and at most 0.05 eV, and adsorption energies by a mean of 0.01 eV (1% or less of their mean size) and at most 0.01 eV. It changed one case's Ehrlich–Schwoebel barriers by more, from +0.09 to -0.06 eV by a hop, and from -0.07 to -0.16 by exchange. Wider terraces weren't tried. "], "meanings": "An adsorption energy is from the clean slab and the free atom, and is negative where the atom binds. The terrace's hop runs along the step, between the first and second rows behind the edge's own. A barrier for descending counts from the lowest site at the brink, or from the terrace's if the brink has none. An Ehrlich–Schwoebel barrier is the descent's saddle less that of the terrace's hop. In an exchange the adatom takes the place of an atom of the edge, and pushes it out to the step's foot. Exchange on the terrace and along the foot isn't covered, though on some (100) faces it is the terrace's easier move.", "energies_eV": {"barrier for hopping on the terrace": {"RPBE": 0.031, "r²SCAN+rVV10": 0.058}, "barrier for hopping along the step's foot": {"RPBE": 0.158, "r²SCAN+rVV10": 0.158}, "barrier for descending by a hop": {"RPBE": 0.484, "r²SCAN+rVV10": 0.577}, "Ehrlich–Schwoebel barrier, by a hop": {"RPBE": 0.453, "r²SCAN+rVV10": 0.518}, "barrier for descending by exchange": {"RPBE": 0.744, "r²SCAN+rVV10": 0.951}, "Ehrlich–Schwoebel barrier, by exchange": {"RPBE": 0.714, "r²SCAN+rVV10": 0.893}, "energy at the step's foot, from the terrace": {"RPBE": -0.639, "r²SCAN+rVV10": -0.708}, "adsorption energy at the step's foot": {"RPBE": -2.413, "r²SCAN+rVV10": -3.067}}, "rates_per_second": {"about": "At 25, 100, 250 and 400 °C, for crossing one copy of that saddle from the site that its barrier counts from, by transition-state theory with no tunnelling or recrossing. Every method takes RPBE's prefactors, which treat the adatom alone, on a held slab, as a quantum harmonic oscillator. The prefactors haven't been checked against measurements, and an error of 0.1 eV in a barrier changes a rate 49-fold at 25 °C and 5.6-fold at 400 °C.", "hopping on the terrace": {"prefactor": "2.0e12, 2.0e12, 2.0e12, 2.0e12 (from vibrations of 2.7, 2.7 and 7.5 THz at the site, and 3.6 and 7.5 THz across the saddle)", "RPBE": "6.1e11, 7.7e11, 1.0e12, 1.2e12", "r²SCAN+rVV10": "2.1e11, 3.3e11, 5.6e11, 7.5e11"}, "hopping along the step's foot": {"prefactor": "3.7e12, 3.6e12, 3.6e12, 3.6e12 (from vibrations of 3.3, 5.4 and 7.2 THz at the site, and 4.7 and 7.6 THz across the saddle)", "RPBE": "7.8e9, 2.7e10, 1.1e11, 2.4e11", "r²SCAN+rVV10": "7.8e9, 2.7e10, 1.1e11, 2.4e11"}, "descending by a hop": {"prefactor": "2.7e12, 2.7e12, 2.7e12, 2.7e12 (from vibrations of 2.7, 2.7 and 7.5 THz at the site, and 3.2 and 6.5 THz across the saddle)", "RPBE": "1.8e4, 7.9e5, 5.9e7, 6.4e8", "r²SCAN+rVV10": "4.8e2, 4.4e4, 7.5e6, 1.3e8"}, "descending by exchange": {"prefactor": "2.0e12, 2.0e12, 2.0e12, 2.0e12 (assumed to be that for hopping on the terrace, so these rates may be tenfold off or more)", "RPBE": "5.4e-1, 1.8e2, 1.4e5, 5.4e6", "r²SCAN+rVV10": "1.7e-4, 2.9e-1, 1.4e3, 1.5e5"}}, "sites_and_saddles_in_RPBE": {"terrace site": {"nearest_neighbours_A": "3 Ni at 2.54", "distance_beyond_the_edge's_row_A": -2.81, "height_over_the_edge's_row_A": 2.11, "most_displaced_atom_of_the_slab": "Ni, by 0.03 Å", "adatom's_Bader_charge_e": 1.1, "adatom's_Hirshfeld_moment_muB_along_the_top_layer's": 0.03, "change_in_the_work_function_eV": -0.79, "atoms_around_the_adatom_A": "Mg 0.00 0.00 0.00; Ni -1.28 -1.11 -1.89; Ni 1.29 -1.11 -1.89; Ni 0.00 1.04 -2.32; Ni 0.00 -3.15 -1.49; Ni -2.50 1.02 -2.28; Ni 2.51 1.02 -2.28; Ni 0.00 -0.82 -4.02"}, "saddle on the terrace": {"energy_over_the_terrace_site_eV": 0.031, "nearest_neighbours_A": "2 Ni at 2.47, 1 Ni at 2.92", "distance_beyond_the_edge's_row_A": -3.2, "height_over_the_edge's_row_A": 2.12, "most_displaced_atom_of_the_slab": "Ni, by 0.07 Å", "adatom's_Bader_charge_e": 1.09, "adatom's_Hirshfeld_moment_muB_along_the_top_layer's": 0.04, "change_in_the_work_function_eV": -0.78, "adatom's_rough_share_of_the_motion_along_the_path": 0.99, "atoms_around_the_adatom_A": "Mg 0.00 0.00 0.00; Ni -0.62 -1.53 -1.84; Ni 0.69 0.66 -2.28; Ni -1.83 0.63 -2.18; Ni 1.90 -1.45 -1.76; Ni -0.59 2.76 -2.64; Ni -3.11 -1.48 -1.80; Ni 0.66 -3.55 -1.43; Ni 3.18 0.64 -2.22; Ni 0.67 -1.20 -3.95"}, "saddle of the descent by a hop": {"energy_over_the_terrace_site_eV": 0.484, "nearest_neighbours_A": "2 Ni at 2.52", "distance_beyond_the_edge's_row_A": 1.05, "height_over_the_edge's_row_A": 1.88, "most_displaced_atom_of_the_slab": "Ni, by 0.03 Å", "adatom's_Bader_charge_e": 0.88, "adatom's_Hirshfeld_moment_muB_along_the_top_layer's": 0.06, "change_in_the_work_function_eV": -0.77, "adatom's_rough_share_of_the_motion_along_the_path": 0.98, "atoms_around_the_adatom_A": "Mg 0.00 0.00 0.00; Ni -1.27 0.67 -2.07; Ni 1.27 0.67 -2.07; Ni 0.00 2.73 -2.41; Ni -1.25 -1.28 -3.60; Ni 1.26 -1.28 -3.60"}, "saddle of the descent by exchange": {"energy_over_the_terrace_site_eV": 0.744, "nearest_neighbours_A": "1 Ni at 2.51, 1 Ni at 2.53, 1 Ni at 2.59, 1 Ni at 2.87", "distance_beyond_the_edge's_row_A": -0.6, "height_over_the_edge's_row_A": 1.6, "most_displaced_atom_of_the_slab": "Ni, by 1.30 Å, with its neighbours 1 Ni at 2.23, 1 Ni at 2.32, 1 Mg at 2.51, 1 Ni at 2.57, 1 Ni at 2.60 Å", "adatom's_Bader_charge_e": 1.19, "adatom's_Hirshfeld_moment_muB_along_the_top_layer's": -0.05, "change_in_the_work_function_eV": -0.58, "adatom's_rough_share_of_the_motion_along_the_path": 0.26, "atoms_around_the_adatom_A": "Mg 0.00 0.00 0.00; Ni -0.71 -2.03 -1.30; Ni 1.18 1.24 -1.87; Ni -1.36 1.23 -1.83; Ni 2.34 -0.88 -1.40; Ni -2.68 -0.81 -1.37; Ni 1.14 -0.71 -3.47; Ni -1.31 -0.72 -3.42; Ni -0.09 3.30 -2.23"}, "site at the step's foot": {"energy_over_the_terrace_site_eV": -0.639, "nearest_neighbours_A": "1 Ni at 2.57, 2 Ni at 2.61, 2 Ni at 2.71", "distance_beyond_the_edge's_row_A": 2.41, "height_over_the_edge's_row_A": 0.2, "most_displaced_atom_of_the_slab": "Ni, by 0.03 Å", "adatom's_Bader_charge_e": 1.3, "adatom's_Hirshfeld_moment_muB_along_the_top_layer's": -0.06, "change_in_the_work_function_eV": -0.45, "atoms_around_the_adatom_A": "Mg 0.00 0.00 0.00; Ni -0.01 -1.75 -1.89; Ni 1.27 0.39 -2.25; Ni -1.28 0.39 -2.24; Ni 1.25 2.32 -0.65; Ni -1.26 2.32 -0.65; Ni 2.50 -1.72 -1.86; Ni -2.51 -1.72 -1.86; Ni -0.01 2.53 -2.73"}, "saddle along the step's foot": {"energy_over_the_terrace_site_eV": -0.481, "nearest_neighbours_A": "1 Ni at 2.46, 1 Ni at 2.66, 2 Ni at 2.70", "distance_beyond_the_edge's_row_A": 2.67, "height_over_the_edge's_row_A": 0.17, "most_displaced_atom_of_the_slab": "Ni, by 0.12 Å", "adatom's_Bader_charge_e": 1.26, "adatom's_Hirshfeld_moment_muB_along_the_top_layer's": -0.06, "change_in_the_work_function_eV": -0.48, "adatom's_rough_share_of_the_motion_along_the_path": 0.97, "atoms_around_the_adatom_A": "Mg 0.00 0.00 0.00; Ni -0.01 0.68 -2.37; Ni -0.01 2.56 -0.70; Ni 1.25 -1.48 -1.88; Ni -1.26 -1.48 -1.88; Ni 2.50 0.64 -2.22; Ni -2.52 0.64 -2.22; Ni 2.48 2.55 -0.67; Ni -2.50 2.55 -0.67; Ni -0.01 -3.59 -1.46; Ni 1.26 2.79 -2.76; Ni -1.27 2.79 -2.76"}}, "clean_surface": {"work_function_eV": {"RPBE": 4.68, "r²SCAN+rVV10": 4.78}, "largest_Hirshfeld_moment_of_an_atom_muB": {"RPBE": 0.77, "r²SCAN+rVV10": 0.92}}, "free_atom": {"moment_muB": {"RPBE": 0.0, "r²SCAN+rVV10": 0.0}}, "run_times": ["r²SCAN+rVV10 relaxation of a bulk metal in the DFT code (1 atoms): 9 s on 8 vCPUs (AMD EPYC).", "r²SCAN+rVV10 relaxation of a clean slab (80 atoms): 1,512 s on 16 vCPUs (Intel Xeon 6975P-C).", "RPBE relaxation of a bulk metal in the DFT code (1 atoms): 8 s on 8 vCPUs (AMD EPYC).", "RPBE relaxation of a clean slab, 2 runs (80 atoms): 69 to 337 s each on 16 vCPUs (AMD EPYC).", "search for sites and paths on the learned potential PET-OMat-S v1.0.0 (81 atoms): 109 s on 8 vCPUs (Intel Xeon).", "RPBE single points that steer the search in the DFT code, 7 runs (81 atoms): 11 to 28 s each on one H100.", "search for sites and paths on the learned potential PET-OMat-S v1.0.0, corrected to the DFT points so far, 4 runs (81 atoms): 117 to 378 s each on 8 vCPUs (AMD EPYC, Intel Xeon).", "RPBE points that settle a minimum, and its search for lower states, in the DFT code, 5 runs (81 atoms): 23 to 61 s each on one H100.", "RPBE points that settle a saddle, and its search for lower states, in the DFT code, 4 runs (81 atoms): 35 to 46 s each on one H100.", "RPBE single point of a clean slab, with the search for lower states, in the DFT code (80 atoms): 314 s on 16 vCPUs (AMD EPYC).", "RPBE states of a free atom in the DFT code (1 atoms): 7 s on 8 vCPUs (AMD EPYC).", "RPBE single points for the adatom's vibrations in the DFT code, 5 runs (81 atoms): 29 to 34 s each on one H100.", "r²SCAN+rVV10 single point of a clean slab, with the search for lower states, in the DFT code (80 atoms): 855 s on 16 vCPUs (Intel Xeon).", "r²SCAN+rVV10 states of a free atom in the DFT code (1 atoms): 47 s on 8 vCPUs (AMD EPYC).", "r²SCAN+rVV10 points that settle a minimum, and its search for lower states, in the DFT code, 3 runs (81 atoms): 45 to 112 s each on one H100.", "r²SCAN+rVV10 points that settle a saddle, and its search for lower states, in the DFT code, 4 runs (81 atoms): 50 to 92 s each on one H100."]}